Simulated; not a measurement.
{"formula": "LaRh(BO3)2", "space_group": "R-3", "property": "infrared spectrum", "method": {"name": "r²SCAN, from the harmonic vibrations at Γ and the Born charges", "program": "dft", "known_error": "In our tests of r²SCAN on 200 measured infrared and Raman lines of 41 crystals, half of the frequencies were within 1.6% and nine in ten within 7%, soft ones worst, but no intensity was compared with a measurement."}, "notes": ["By symmetry, the optical modes are 4Ag + 4Eg, seen in Raman spectra alone; and 5Au + 5Eu, seen in infrared spectra alone.", "Only a few kinds of bond are examined in naming a mode's motion, so it may also stretch others.", "The lines are at their harmonic, transverse frequencies. Stability away from Γ wasn't calculated. Intensities are areas, averaged over directions and for a mole of the formula as it's written. A relative one has the largest as 100, and is null where symmetry forbids the line. Brackets give the direction of the field that is absorbed. Only the main shares of the kinetic energy are given.", "The remaining notes are on the crystal's structure and ground state.", "In our tests on compounds of Rh, Ir, Pd, Pt or Au with oxygen or a halogen, the gap in r²SCAN was typically 30 to 50% narrower than HSE06's, which may itself be too wide."], "structure": {"cell": {"a": 4.892, "c": 16.406}, "sites": [["La", "3a", 0, 0, 0], ["Rh", "3b", 0, 0, 0.5], ["B", "6c", 0, 0, 0.2349], ["O", "18f", 0.0381, 0.2979, 0.2398]], "relaxed_in": "r²SCAN", "starting_structure": "a calculated one from the Alexandria database"}, "values": {"infrared_active_lines": 10, "strongest_line_cm-1": 1209, "its_intensity_km_per_mol": 6625, "total_intensity_km_per_mol": 9425, "highest_polar_longitudinal_frequency_cm-1": 1341, "lines": [{"frequency_cm-1": 97, "symmetry": "Eu (⊥ c)", "relative_intensity": 5, "raman_active": false, "kinetic_energy": "La 52%, O 32%"}, {"frequency_cm-1": 157, "symmetry": "Au (∥ c)", "relative_intensity": 4, "raman_active": false, "kinetic_energy": "La 49%, O 42%"}, {"frequency_cm-1": 202, "symmetry": "Eg", "relative_intensity": null, "raman_active": true, "kinetic_energy": "O 91%", "motion": "shifts BO₃ groups"}, {"frequency_cm-1": 227, "symmetry": "Eu (⊥ c)", "relative_intensity": 0, "raman_active": false, "kinetic_energy": "O 73%, Rh 18%", "motion": "turns BO₃ groups"}, {"frequency_cm-1": 234, "symmetry": "Ag", "relative_intensity": null, "raman_active": true, "kinetic_energy": "O 91%"}, {"frequency_cm-1": 267, "symmetry": "Au (∥ c)", "relative_intensity": 0, "raman_active": false, "kinetic_energy": "O 51%, Rh 37%"}, {"frequency_cm-1": 396, "symmetry": "Eg", "relative_intensity": null, "raman_active": true, "kinetic_energy": "O 90%", "motion": "turns BO₃ groups"}, {"frequency_cm-1": 411, "symmetry": "Au (∥ c)", "relative_intensity": 6, "raman_active": false, "kinetic_energy": "O 51%, Rh 27%, B 21%", "motion": "stretches Rh–O"}, {"frequency_cm-1": 419, "symmetry": "Eu (⊥ c)", "relative_intensity": 16, "raman_active": false, "kinetic_energy": "O 50%, Rh 39%", "motion": "stretches Rh–O"}, {"frequency_cm-1": 462, "symmetry": "Ag", "relative_intensity": null, "raman_active": true, "kinetic_energy": "O 74%, B 26%"}, {"frequency_cm-1": 637, "symmetry": "Eu (⊥ c)", "relative_intensity": 4, "raman_active": false, "kinetic_energy": "O 92%", "motion": "bends BO₃ groups"}, {"frequency_cm-1": 647, "symmetry": "Eg", "relative_intensity": null, "raman_active": true, "kinetic_energy": "O 92%", "motion": "bends BO₃ groups"}, {"frequency_cm-1": 737, "symmetry": "Au (∥ c)", "relative_intensity": 7, "raman_active": false, "kinetic_energy": "B 70%, O 29%", "motion": "bends BO₃ groups"}, {"frequency_cm-1": 747, "symmetry": "Ag", "relative_intensity": null, "raman_active": true, "kinetic_energy": "B 64%, O 36%", "motion": "bends BO₃ groups"}, {"frequency_cm-1": 943, "symmetry": "Ag", "relative_intensity": null, "raman_active": true, "kinetic_energy": "O 99%", "motion": "stretches B–O symmetrically"}, {"frequency_cm-1": 945, "symmetry": "Au (∥ c)", "relative_intensity": 0, "raman_active": false, "kinetic_energy": "O 99%", "motion": "stretches B–O symmetrically"}, {"frequency_cm-1": 1209, "symmetry": "Eu (⊥ c)", "relative_intensity": 100, "raman_active": false, "kinetic_energy": "B 74%, O 26%", "motion": "stretches B–O antisymmetrically"}, {"frequency_cm-1": 1258, "symmetry": "Eg", "relative_intensity": null, "raman_active": true, "kinetic_energy": "B 73%, O 27%", "motion": "stretches B–O antisymmetrically"}]}, "ground_state": {"method": "r²SCAN", "program": "dft", "energy_above_hull_meV_per_atom": 43, "magnetic_order": "none"}, "notes_on_the_results": {"notes": ["The Born charges, as means over directions and each element's atoms, are 4.47 for La, 2.72 for Rh, 2.30 for B and −1.96 for O. A line's dipole needn't follow from the mean Born charges, since their principal values run from 0.47 to 3.21 for B and from −2.84 to −0.92 for O."]}, "run_times": {"this_property": ["r²SCAN DFPT Γ-point phonons, permittivity and Born charges with their ground state (10 atoms, 196 k-points, further k-points of its own for the field's response): 19 s on 16 vCPUs (Intel Xeon)."]}}